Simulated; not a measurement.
{"formula": "NiIrO4", "space_group": "I4_1md", "property": "optical response and colour of a metal", "method": {"name": "r²SCAN+U (U = 2.4 eV on Ni)", "program": "dft", "known_error": "In our tests on 21 metals, its reflectance near 633 nm missed the measured one by 4 percentage points in the median, but by 19 to 28 in copper, TiN and AuAl₂, and in an earlier test by 38 in VN."}, "notes": ["The spectrum is that of independent particles, without local fields or spin–orbit coupling. The free electrons' damping isn't calculated, but taken as 0.1 eV. The transitions between bands are smeared by 0.1 eV, and their lifetimes, which would smooth peaks and dips, are left out.", "A reflectance is a flat surface's at normal incidence, and the colour is that of its mirror reflection in daylight. They and ε are means over polarisations. The film is free-standing and has that mean ε, and the sunlight is AM1.5G. The sphere is far smaller than the wavelength, and a value for a range is a mean over photon energy.", "These are the figures of the magnetic order that is given, and can change much with that order. The plasma energy and colour can be far off if the moments are false.", "The lowest plasmon is taken as the first energy at which ε₁ rises through zero with an ε₂ under 2, or under 5 if that zero is sharp. The strongest peak of energy loss can lie far higher. Over 8 eV ε₁ often grazes zero, so the plasmon can be many eV wide, and another zero could have counted. Its energy hasn't been tested against measurement.", "The remaining notes are on the crystal's structure and ground state.", "r²SCAN+U can choose the wrong magnetic order, or give one to a crystal that really has none."], "caution": "The crystal's structure or ground state is in some doubt; see the notes after the results.", "values": {"unscreened_plasma_energy_of_free_electrons_eV": 1.98, "least_unscreened_plasma_energy_over_polarisations_eV": 1.5, "polarisation_of_plasmon_and_onset": "across c", "lowest_plasmon_eV": 9.59, "interband_onset_eV": null, "reflectance_percent": {"450 nm": 34, "550 nm": 41, "633 nm": 43, "650 nm": 45}, "permittivity_at_633_nm": {"ε1": -0.25, "ε2": 9.2}, "interband_ε2": {"0.5 eV": 67, "0.75 eV": 33, "1 eV": 25, "1.25 eV": 18, "1.5 eV": 10, "2 eV": 9.1, "3 eV": 3.7, "5 eV": 3.7}, "plasmonic_quality_−ε1/ε2_at_633_nm": 0.03, "colour_CIELAB": {"L*": 70, "a*": -1, "b*": 9, "C*": 9}, "sunlight_absorbed_by_an_opaque_piece_percent": 51, "daylight_through_a_10_nm_film_percent": 46, "width_of_hyperbolic_range_eV": 0.0, "absorption_of_a_small_sphere_in_water_um2_per_um3": {"400 to 700 nm": 33, "700 to 1350 nm": 10}, "mean_interband_ε2_from_800_to_2500_nm": 27}, "structure": {"cell": {"a": 6.277, "c": 6.155}, "sites": [["Ni", "4a", 0, 0, 0], ["Ir", "4a", 0, 0, 0.4867], ["O", "8b", 0, 0.1966, 0.2486], ["O", "8b", 0, 0.1964, 0.736]], "relaxed_in": "r²SCAN+U (U = 2.4 eV on Ni)", "starting_structure": "a calculated one from the Alexandria database"}, "ground_state": {"method": "r²SCAN+U", "program": "dft", "energy_above_hull_meV_per_atom": 14, "magnetic_order": "ferromagnetic"}, "notes_on_the_results": {"notes": ["The free electrons' plasma energy is 1.98 eV (2.2 across c and 1.5 along c). The plasmon is given for light polarised across c, where the crystal conducts best. That polarisation's ε₁ first rises through zero at 0.27 eV, but with an ε₂ of 99 that is too damped to count as a plasmon. The lowest zero that is sharp, or has little loss, is the plasmon at 9.59 eV.", "Up to 8 eV, the mean ε₂ of the transitions between bands has a local peak of 5.9 at 6.3 eV. For light polarised across c, the ε₂ of the transitions between bands is already over 1 at 0.3 eV, the lowest energy that is looked at, so no onset is given. A clear window, in which it stays under 1 just above the plasmon, is looked for only where the plasmon lies under 5 eV.", "At 633 nm, by axis, ε is −1.8 + 6.3i across c and 3.0 + 15i along c. Depending on the polarisation, it reflects 42% across c and 46% along c, a contrast of 4 points.", "Between 0.5 and 5 eV, a small sphere of it in water absorbs with its most prominent peak at 2.79 eV, where its cross-section for each volume is 48 μm² per μm³ and ε is −2.4 + 4.0i for the polarisation that absorbs most. The sphere's plasmon needs ε₁ near −3.5 and a small ε₂.", "From 0.47 eV to 1.26 eV, ε₁ is negative for one polarisation and positive for another, and that is the widest of several such stretches. But to count as hyperbolic it has to be larger in size than ε₂ in both, and no such range is 0.05 eV wide. Within that stretch it comes nearest at 0.72 eV, where ε is −23 + 40i across c and 17 + 28i along c.", "The remaining notes are on the crystal's structure and ground state.", "The crystal lies 14 meV per atom above another structure of this formula, one from OQMD in space group Cmmm.", "The crystal comes out as a metal with its U, which suits insulators: a U favours moments, and an order of charges or orbitals that would open a gap can be missed."]}, "run_times": {"this_property": ["r²SCAN+U single point with independent-particle optics (12 atoms, 768 k-points, 62 empty bands, spin-polarised): 27 min on 16 vCPUs (AMD EPYC)."]}}